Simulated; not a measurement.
{"title": "A matched pair for the selective deposition of Ru: Ru(EtCp)₂, with BuSH as the inhibitor, on O-covered Mo and on SiOCH", "precursor": "Ru(EtCp)₂ [bis(ethylcyclopentadienyl)ruthenium]", "inhibitor": "BuSH [butanethiol]", "series": ["Selective deposition: Ru(EtCp)₂ [bis(ethylcyclopentadienyl)ruthenium], after BuSH [butanethiol], on two surfaces. The first is each member in turn, and the second is methylated amorphous SiO₂ (a model of SiOCH), with 2.8 Si–CH₃ and 1.4 OH per nm²"], "method": "Plane-wave PAW DFT, on periodic slabs. Learned potentials quenched any glass and proposed the poses and paths, and r²SCAN+rVV10 refined the lowest, so it gives the structures, bond lengths and charges. The other functionals' energies are single points on those structures, with hybrids only where the slab has a gap. A lower pose or path may exist, and only a few sorts of first reaction were searched. On a layer those were up to three sorts at what is left of the surface, and one attack on the inhibitor.", "known_errors": "Such calculations failed our test of whether they predict a measured selectivity. A kinetic rule, which we fixed beforehand, turned their energies into a call of growth on one surface, on the other, or with no selectivity. It was right for 22 of 50 published cases (44%), where always saying “no selectivity” is right for 25. Of the 25 selective cases it got 6 and had 3 backwards, and it called 9 of the other 25 selective. Where all the functionals agreed it was right for 19 of 38. On 24 further cases it got 11, as does that same guess. This tests the slabs, the energies and that rule together, and says nothing of any one energy's accuracy. The simpler comparisons of rates that are given here weren't tested themselves, and neither they nor the methods' agreement should be read as a forecast of whether or where a film grows. Each surface is one small, ideal patch, which is taken to stay as it is. A rate is that of the most reactive site that was found, however scarce, so a face with few such sites can seem as reactive as one with many. Steps, grain boundaries, dirt, later reactions, the precursor's decomposition in the gas and the growth of nuclei are left out, so a ratio of first steps' rates isn't a film's selectivity. This method's transition states missed our check against measurements: r²SCAN+rVV10 put 18 of 19, mostly of small molecules on silicon and metals, lower against the gas than experiments do, and was off by 0.38 eV on average (76% of their mean size, or 3.7 decades in a rate at 250 °C), and rev-vdW-DF2 by 0.30 eV (59%). A second check judged r²SCAN+rVV10's mean errors by pass marks that we fixed beforehand. Its measurements are mostly of small molecules, and its desorptions mostly of weakly bound ones, near 200 K. The 55 free-energy barriers to desorption from metals were 22% off, mostly too high, which passes, but is no better than guessing one value for all (rev-vdW-DF2 was 30% off, mostly too low, and misses). Without Au and Ag r²SCAN+rVV10's error is 32%, which would miss. The 31 on bare oxides and graphite were 18% off, which passes (rev-vdW-DF2 was 29% off, and misses). The 20 prefactors of desorption were 1.5 decades off, mostly too high, which only just passes, but is no better than guessing one value for all. The 16 free-energy barriers to a first reaction on metals were 26% off, mostly too low, which misses (rev-vdW-DF2 was 26% off, mostly too low, and misses). The 14 free-energy barriers to a layer's decomposition on metals were 51% off, mostly too high, which misses, and is no better than guessing one value for all (rev-vdW-DF2 was 50% off, and misses). The worst was four times too high, in a perfect layer that left its fragments no free site, and 3 more layers gave no value. The 10 chances that a precursor reacts at a collision were 4.2 decades off, too high in 8, which misses, and is no better than guessing one value for all (rev-vdW-DF2 was 4.0 decades off, too high in 8, and misses). About half of those references are our estimates from the dose that saturates a face, whereas the calculation is for its best site. The 12 chances that H₂ or CH₄ reacts at a collision with a metal were 1.6 decades off, too high in 12, which passes (rev-vdW-DF2 was 1.0 decades off, too high in 10, and passes). The 43 full layers' densities were 27% off, which misses. On metals the outcome was right for 42 of 43 molecules that react on heating, and 18 of 27 that leave whole, which misses. Another 5 of its slowest cases hadn't ended. No rate was checked for a precursor of Mo, Ru or Hf, on a native oxide, or for any precursor on a layer. The SiOCH slab may not be in its lowest form. ", "definitions": "Energies are electronic ones, in eV, with no zero-point term. A binding energy, a top and a reaction energy count from the surface and the molecule apart, and are negative where they lie lower. A reaction's top is its highest saddle, or what stands in for one, and its products may lie higher still. Its barrier is that top above the whole molecule's bound state, as it's given. No barrier was searched between that state and the gas or a path's start, so the desorption barrier is taken as the binding's size. A reaction's values are those of the site where its path was followed, and its product may lie lower at another. A table of the fastest reaction's rates takes each method's own fastest at each temperature. But on a layer each reaction's way in from the gas was followed too, and gives the top where it's the harder step. A layer's loss counts from the intact layer, with any co-reactant apart. It's that of one of the better-held molecules, so a weaker one may go sooner, and the last ones later. A method that has no value for it is given r²SCAN+rVV10's in the fates. Those and the uptakes are a freshly dosed layer's, before any co-reactant. A star marks what is bound to the surface, and ·H a molecule or ligand that has taken up a hydrogen.", "rates": {"about": "Rates are by transition-state theory, from each named method's energies on r²SCAN+rVV10's structures, with a value for each temperature. The spread is the range of the methods' logarithms. rev-vdW-DF2 and optB88-vdW are close kin, so their agreement shows little. Gases are ideal, with their translation, rigid rotation, symmetry number and spin. Calculated vibrations are r²SCAN+rVV10's harmonic ones, of the whole molecule and of the surface's light atoms that it engages. A small imaginary one counts as real, and any under 50 cm⁻¹ is raised to that. Estimated vibrations come from a rule of ours, which turns a gas's rigid motions into soft vibrations and is fitted to calculated ones, so their prefactors are only typical ones. On 919 calculated states, most of them outside that fit, it misses the free energy's thermal part by 12% on average (about 13-fold in a rate at 280 °C), and by far more with bulky ligands, so it's shifted to match a like calculated state where there is one. For a bulky precursor that is bonded or reacting on an insulator's layer, that shift instead comes from fits of ours to how tightly its structure is held, made on about 4,000 calculated states. With each face left out in turn, they miss those states' thermal part by 5% on average (about threefold in a rate at 250 °C). They're less sure in the most crowded states, and at a top that is no saddle. On a conductor's layer the same fits are used, and are less sure, since they were made on insulators. They're corrected there by half of their mean miss on the clean face, for that precursor or else for others. Every site is taken to cover 0.2 nm², to match the calculated one, to ignore its neighbours and to trap each molecule that strikes it while it's empty. Desorption follows from that by detailed balance. “At once” marks a constant over kT/h, about 10¹³ s⁻¹, where this theory fails and no spread is given. A reaction's rate is how fast an unreacted site is converted for good, if that were its only reaction. A product can fall back until its by-product leaves, or until a further step uses it up, which is assumed to take a second. Only the time that a site spends unreacted is counted, so a rate can exceed that step's. A layer's group that leaves as a molecule counts as lost only once it's in the gas. An H atom that splits off an arriving molecule on a metal is assumed not to return. The rate includes the wait for a molecule, so it can't exceed the collisions, and methods that all reach that limit may still differ on the barrier. Tunnelling, other conformers and a weakly bound molecule's free gliding are left out, so the spread isn't the whole error. These are single steps on an ideal face, and not rates of growth.", "celsius": [150, 250, 350], "pressures_Pa": {"precursor": 10, "inhibitor": 100}}, "surfaces": {"O-covered Mo": {"is": "Mo(110), with half a layer of O in threefold hollows (2×1)", "note": "The pattern of O is borrowed from W(110).", "work_function_eV": {"r²SCAN+rVV10": 5.17}}, "SiOCH": {"is": "methylated amorphous SiO₂ (a model of SiOCH), with 2.8 Si–CH₃ and 1.4 OH per nm²", "note": "This is one patch of 1.5 nm² of one glass, whose sites differ from each other and from other patches'. It has strained small rings, and hollows about 5 Å deep. Its methyls are all on top, where a real low-k film also has them inside, and often pores.", "slab's_band_edges_from_the_vacuum_eV": {"r²SCAN+rVV10": {"highest_filled": -7.73, "lowest_empty": -1.43}, "HSE06-D3(BJ)": {"highest_filled": -8.57, "lowest_empty": -1.24}}}}, "precursor_on_the_clean_surfaces": {"O-covered Mo": {"cell": "1.12 nm², 72 atoms before the gas, 3×3 k-points and 540 eV", "whole_molecule": {"held_by": "no bond or hydrogen bond, going by distances", "shortest_distances_Å": {"its H to the face's Mo": 2.68}, "bader_charge_of_the_bound_molecule_e": 0.08, "binding_energy_eV": {"r²SCAN+rVV10": -1.14, "rev-vdW-DF2": -0.93, "optB88-vdW": -1.17, "spread": "0.24 eV (21%)"}, "vibrations": "calculated", "desorption": {"log10_prefactor_per_second_at_250_C": 17.4, "log10_rate_constant_per_second": {"r²SCAN+rVV10": [4.9, 7.3, 8.9], "rev-vdW-DF2": [7.4, 9.3, 10.6], "optB88-vdW": [4.5, 7.0, 8.6], "spread": [2.9, 2.3, 2.0]}}}, "fastest_reaction_by_r²SCAN+rVV10_at_250_C": {"equation": "Ru(EtCp)₂ → C₁₄H₁₇Ru* + H*, by C–H scission, on the face's metal atoms", "doubts": ["Some of these results are doubtful; see the notes after them."], "sort": "scission of one of its C–H bonds on the face's metal atoms", "lengths_at_its_top_Å": {"C–H, parting": 1.51}, "bader_charge_of_the_gas's_atoms_at_its_end_e": -0.67, "barrier_eV": {"r²SCAN+rVV10": 0.71, "rev-vdW-DF2": 0.7, "optB88-vdW": 0.79, "spread": "0.09 eV (13%)"}, "reaction_energy_eV": {"r²SCAN+rVV10": -1.32, "rev-vdW-DF2": -1.03, "optB88-vdW": -1.15, "spread": "0.29 eV (22%)"}, "vibrations": "calculated", "log10_prefactor_per_second_at_250_C": 12.6, "notes_on_the_results": {"doubts": ["By r²SCAN+rVV10 at 250 °C its H could return within a second, so its rate holds only if that H is carried off."]}}, "log10_rate_of_the_fastest_reaction_per_site_per_second": {"r²SCAN+rVV10": [4.1, 3.7, 3.1], "rev-vdW-DF2": [2.6, 1.9, 1.5], "optB88-vdW": [3.9, 3.4, 2.7], "spread": [1.5, 1.8, 1.6]}, "other_reactions": [{"equation": "Ru(EtCp)₂ → C₁₄H₁₇Ru* + H*, by C–H scission, with the H going to the face's O", "doubts": ["Some of these results are doubtful; see the notes after them."], "r²SCAN+rVV10": {"reaction_energy_eV": -0.97}, "notes_on_the_results": {"doubts": ["At 250 °C its product mostly falls back.", "On its path the molecule comes near its periodic image, so the values include that contact."]}}, {"equation": "Ru(EtCp)₂ → Ru(EtCp)* + EtCp*", "doubts": ["Some of these results are doubtful; see the notes after them."], "r²SCAN+rVV10": {"reaction_energy_eV": -0.83}, "notes_on_the_results": {"doubts": ["At 250 °C its product mostly falls back.", "One of its bonds parts where no saddle was located, so its saddle is that of another stage.", "On its path the molecule comes near its periodic image, so the values include that contact.", "Its reaction energy is that of a lower form of the product, to which no way was calculated."]}}]}, "SiOCH": {"cell": "1.45 nm², 109 atoms before the gas, 1×1 k-points and 540 eV", "whole_molecule": {"held_by": "no bond or hydrogen bond, going by distances", "shortest_distances_Å": {"its C to the face's H": 2.1}, "bader_charge_of_the_bound_molecule_e": 0.03, "binding_energy_eV": {"r²SCAN+rVV10": -0.84, "rev-vdW-DF2": -0.77, "optB88-vdW": -1.1, "HSE06-D3(BJ)": -0.97, "ωB97M-V": -0.9, "spread": "0.33 eV (39%)"}, "vibrations": "calculated", "desorption": {"log10_prefactor_per_second_at_250_C": 17.3, "log10_rate_constant_per_second": {"r²SCAN+rVV10": [8.6, 10.3, 11.4], "rev-vdW-DF2": [9.3, 10.9, 11.9], "optB88-vdW": [5.5, 7.8, 9.3], "HSE06-D3(BJ)": [7.0, 9.0, 10.3], "ωB97M-V": [7.8, 9.6, 10.8], "spread": [3.8, 3.1, 2.6]}}}, "fastest_reaction_by_r²SCAN+rVV10_at_250_C": {"equation": "O–H* + Ru(EtCp)₂ → O–Ru(EtCp)* + EtCpH", "doubts": ["Some of these results are doubtful; see the notes after them."], "sort": "exchange of its EtCp with the face's O–H", "lengths_at_its_top_Å": {"O–H, parting": 1.24, "H–C, forming": 1.35, "Ru–O, forming": 2.17}, "barrier_eV": {"r²SCAN+rVV10": 2.02, "rev-vdW-DF2": 1.98, "optB88-vdW": 1.91, "HSE06-D3(BJ)": 2.21, "ωB97M-V": 2.35, "spread": "0.44 eV (22%)"}, "reaction_energy_with_the_by_product_in_the_gas_eV": {"r²SCAN+rVV10": 1.98, "rev-vdW-DF2": 1.89, "optB88-vdW": 1.57, "HSE06-D3(BJ)": 1.96, "ωB97M-V": 2.02, "spread": "0.45 eV (23%)"}, "desorption_barrier_of_the_by_product_eV": {"r²SCAN+rVV10": 1.73, "rev-vdW-DF2": 1.62, "optB88-vdW": 1.71, "HSE06-D3(BJ)": 1.57, "ωB97M-V": 1.57, "spread": "0.16 eV (9%)"}, "vibrations": "calculated", "log10_prefactor_per_second_at_250_C": 12.2, "notes_on_the_results": {"doubts": ["A stretch of its way has no located saddle, and a higher one may lie there."]}}, "log10_rate_of_the_fastest_reaction_per_site_per_second": {"r²SCAN+rVV10": [-18.6, -14.5, -11.5], "rev-vdW-DF2": [-17.8, -13.6, -10.9], "optB88-vdW": [-13.9, -10.6, -8.3], "HSE06-D3(BJ)": [-18.7, -14.3, -11.4], "ωB97M-V": [-19.5, -15.1, -12.5], "spread": [5.6, 4.5, 4.2]}}}, "inhibitor_on_the_clean_surfaces": {"O-covered Mo": {"cell": "1.12 nm², 72 atoms before the gas, 3×3 k-points and 540 eV", "whole_molecule": {"held_by": "1 bond between its S and the face's Mo", "shortest_distances_Å": {"its S to the face's Mo": 2.59}, "bader_charge_of_the_bound_molecule_e": 0.12, "binding_energy_eV": {"r²SCAN+rVV10": -1.45, "rev-vdW-DF2": -1.29, "optB88-vdW": -1.4, "spread": "0.16 eV (11%)"}, "vibrations": "calculated", "desorption": {"log10_prefactor_per_second_at_250_C": 17.8, "log10_rate_constant_per_second": {"r²SCAN+rVV10": [1.7, 4.8, 6.9], "rev-vdW-DF2": [3.5, 6.3, 8.1], "optB88-vdW": [2.2, 5.2, 7.2], "spread": [1.8, 1.5, 1.2]}}}, "fastest_reaction_by_r²SCAN+rVV10_at_250_C": {"equation": "BuSH → SBu* + H*, by S–H scission, with the H going to the face's O", "doubts": ["Some of these results are doubtful; see the notes after them."], "sort": "scission of its S–H bond at the face's O", "lengths_at_its_top_Å": {"S–H, parting": 1.52, "H–O, forming": 1.4}, "bader_charge_of_the_gas's_atoms_at_its_end_e": 0.19, "barrier_eV": {"r²SCAN+rVV10": 0.29, "rev-vdW-DF2": 0.28, "optB88-vdW": 0.35, "spread": "0.07 eV (24%)"}, "top_eV": {"r²SCAN+rVV10": -1.15, "rev-vdW-DF2": -1.01, "optB88-vdW": -1.05, "spread": "0.14 eV (12%)"}, "reaction_energy_eV": {"r²SCAN+rVV10": -1.83, "rev-vdW-DF2": -1.6, "optB88-vdW": -1.65, "spread": "0.23 eV (13%)"}, "vibrations": "calculated", "log10_prefactor_per_second_at_250_C": 13.0, "notes_on_the_results": {"doubts": ["By r²SCAN+rVV10 at 250 °C its H could return within a second, so its rate holds only if that H is carried off."]}}, "log10_rate_of_the_fastest_reaction_per_site_per_second": {"r²SCAN+rVV10": [5.4, 5.4, 5.3], "rev-vdW-DF2": [5.4, 5.4, 5.3], "optB88-vdW": [5.4, 5.4, 5.3], "spread": [0.0, 0.0, 0.0]}, "other_reactions": [{"equation": "BuSH → SBu* + H*, by S–H scission, on the face's metal atoms", "doubts": ["Some of these results are doubtful; see the notes after them."], "r²SCAN+rVV10": {"reaction_energy_eV": -2.52}, "notes_on_the_results": {"doubts": ["Its reaction energy is that of a lower form of the product, to which no way was calculated."]}}]}, "SiOCH": {"cell": "1.45 nm², 109 atoms before the gas, 1×1 k-points and 540 eV", "whole_molecule": {"held_by": "1 hydrogen bond between its S and the face's H and 1 hydrogen bond between its H and the face's O", "shortest_distances_Å": {"its S to the face's H": 2.22, "its H to the face's O": 2.27}, "bader_charge_of_the_bound_molecule_e": 0.06, "binding_energy_eV": {"r²SCAN+rVV10": -0.76, "rev-vdW-DF2": -0.75, "optB88-vdW": -0.96, "HSE06-D3(BJ)": -0.87, "ωB97M-V": -0.77, "spread": "0.21 eV (28%)"}, "vibrations": "calculated", "desorption": {"log10_prefactor_per_second_at_250_C": 16.9, "log10_rate_constant_per_second": {"r²SCAN+rVV10": [9.3, 10.8, 11.7], "rev-vdW-DF2": [9.4, 10.8, 11.8], "optB88-vdW": [6.8, 8.8, 10.1], "HSE06-D3(BJ)": [7.9, 9.6, 10.8], "ωB97M-V": [9.1, 10.6, 11.6], "spread": [2.6, 2.0, 1.7]}}}, "fastest_reaction_by_r²SCAN+rVV10_at_250_C": {"equation": "OH* + BuSH → SBu* + H₂O", "sort": "condensation of its S–H with the face's O–H group", "lengths_at_its_top_Å": {"S–H, parting": 1.76, "Si–O, parting": 1.8, "H–O, forming": 1.11, "Si–S, forming": 2.4}, "barrier_eV": {"r²SCAN+rVV10": 1.68, "rev-vdW-DF2": 1.66, "optB88-vdW": 1.78, "HSE06-D3(BJ)": 1.77, "ωB97M-V": 1.82, "spread": "0.16 eV (10%)"}, "top_eV": {"r²SCAN+rVV10": 0.92, "rev-vdW-DF2": 0.91, "optB88-vdW": 0.81, "HSE06-D3(BJ)": 0.89, "ωB97M-V": 1.05, "spread": "0.24 eV (26%)"}, "reaction_energy_with_the_by_product_in_the_gas_eV": {"r²SCAN+rVV10": 0.29, "rev-vdW-DF2": 0.25, "optB88-vdW": 0.14, "HSE06-D3(BJ)": 0.13, "ωB97M-V": 0.24, "spread": "0.16 eV (55%)"}, "desorption_barrier_of_the_by_product_eV": {"r²SCAN+rVV10": 0.32, "rev-vdW-DF2": 0.26, "optB88-vdW": 0.31, "HSE06-D3(BJ)": 0.26, "ωB97M-V": 0.28, "spread": "0.06 eV (19%)"}, "vibrations": "calculated and estimated", "log10_prefactor_per_second_at_250_C": 11.5}, "log10_rate_of_the_fastest_reaction_per_site_per_second": {"r²SCAN+rVV10": [-9.9, -9.6, -8.1], "rev-vdW-DF2": [-11.6, -9.5, -8.0], "optB88-vdW": [-9.2, -8.5, -7.2], "HSE06-D3(BJ)": [-8.3, -9.2, -7.8], "ωB97M-V": [-10.4, -10.2, -9.1], "spread": [3.3, 1.7, 1.9]}, "other_reactions": [{"equation": "BuSH → SBu* + H*, by S–H scission, opening one of the face's Si–O bonds", "r²SCAN+rVV10": {"reaction_energy_eV": -0.4}, "notes_on_the_results": {"doubts": ["At 250 °C its product mostly falls back."]}}]}}, "inhibitor_layers": {"O-covered Mo": {"form": "a layer of C₄H₉S from BuSH, held by S–Mo bonds (BuSH → C₄H₉S* + ½ H₂)", "molecules_in_the_cell": 9, "molecules_per_nm2": 5.0, "height_Å": 6.5, "bonds_to_the_face": {"S–Mo": {"for_each_molecule": 2.7, "mean_Å": 2.5}}, "share_of_the_face_hidden_from_above": 0.96, "widest_opening_from_above_Å": 1.0, "widest_opening_with_one_missing_Å": 2.4, "energy_of_adding_the_first_eV": {"r²SCAN+rVV10": -2.22, "rev-vdW-DF2": -2.04, "optB88-vdW": -2.07, "spread": "0.18 eV (8%)"}, "loss_by_heat": {"equation": "C₄H₉S* → C₄H₉* + S*", "doubts": ["Some of these results are doubtful; see the notes after them."], "top_eV": {"r²SCAN+rVV10": 1.01, "rev-vdW-DF2": 0.94, "optB88-vdW": 1.0, "spread": "0.07 eV (7%)"}, "reaction_energy_eV": {"r²SCAN+rVV10": 0.31, "rev-vdW-DF2": 0.38, "optB88-vdW": 0.47, "spread": "0.16 eV (52%)"}, "vibrations": "calculated and estimated", "log10_rate_of_crossing_its_top_per_molecule_per_second": {"r²SCAN+rVV10": [1.3, 3.6, 5.1], "rev-vdW-DF2": [2.1, 4.2, 5.6], "optB88-vdW": [1.5, 3.7, 5.2], "spread": [0.8, 0.6, 0.5]}, "notes_on_the_results": {"doubts": ["By r²SCAN+rVV10 at 250 °C its product mostly falls back, so its rate of crossing is an upper limit on its decomposing by this path.", "In C₄H₉S* → C₄H₉* + S* nothing was followed to the gas. Its products lie where the path ended, which may be far above their lowest places. So the molecule may decompose nearly as fast as it crosses that top.", "The layer is crowded, in that its weakest molecule gains 1.1 eV less than a lone one in r²SCAN+rVV10. Any one molecule's loss can relieve that, so a fast loss may only thin the layer."]}}}, "SiOCH": {"no_layer": "No layer was built, since by r²SCAN+rVV10 the whole molecule leaves within a second even at 100 °C, and no reaction that was found would leave a lasting product within an hour at 1 kPa and up to 400 °C."}}, "precursor_on_a_full_layer": {"O-covered Mo": {"note": "These take the layer as given, though r²SCAN+rVV10 doesn't show it to stay at 150 or 250 or 350 °C.", "cell": "1.82 nm², with 243 atoms in the slab and its layer, 2×2 k-points and a cutoff of 540 eV", "not_searched": ["The clean face's reaction Ru(EtCp)₂ → Ru(EtCp)* + EtCp* wasn't searched here.", "The clean face's reaction Ru(EtCp)₂ → C₁₄H₁₇Ru* + H*, by C–H scission, with the H going to the face's O wasn't searched here."], "whole_molecule": {"held_by": "no bond or hydrogen bond, going by distances", "shortest_distances_Å": {"its H to an inhibitor's H": 2.17}, "height_of_its_Ru_above_the_undisturbed_layer's_highest_heavy_atom_Å": 1.8, "bader_charge_of_the_bound_molecule_e": 0.01, "binding_energy_eV": {"r²SCAN+rVV10": -0.83, "rev-vdW-DF2": -0.71, "optB88-vdW": -1.03, "spread": "0.32 eV (39%)"}, "vibrations": "estimated", "desorption": {"log10_prefactor_per_second_at_250_C": 18.2, "log10_rate_constant_per_second": {"r²SCAN+rVV10": [9.7, 11.3, 12.4], "rev-vdW-DF2": [11.1, 12.5, "at once"], "optB88-vdW": [7.3, 9.4, 10.8], "spread": [3.8, 3.1, null]}}}, "fastest_reaction_by_r²SCAN+rVV10_at_250_C": {"equation": "[C₄H₉S]* + Ru(EtCp)₂ → EtCp* + [C₄H₉S]Ru(EtCp), where the inhibitor's group is in square brackets", "doubts": ["Some of these results are doubtful; see the notes after them."], "sort": "an attack at the S that anchors the inhibitor, with a ligand going to the face's Mo", "reaction_energy_with_the_by_product_in_the_gas_eV": {"r²SCAN+rVV10": 3.56, "rev-vdW-DF2": 3.44, "optB88-vdW": 3.25, "spread": "0.31 eV (9%)"}, "vibrations": "estimated", "notes_on_the_results": {"doubts": ["Its energy rises all the way to its products, with no transition state.", "Its product has a C₇H₉ with no bond to the face or the layer. Whether that would stay wasn't calculated.", "In the learned potential its products didn't keep the equation's bonds while they lay together on the surface, so only their energy apart is given."]}}, "log10_rate_of_the_fastest_reaction_per_site_per_second": {"r²SCAN+rVV10": [-37.8, -29.7, -24.3], "rev-vdW-DF2": [-36.4, -28.6, -23.3], "optB88-vdW": [-34.1, -26.7, -21.8], "spread": [3.7, 3.0, 2.5]}}}, "precursor_on_a_layer_with_one_molecule_missing": {"O-covered Mo": {"note": "These take the layer as given, though r²SCAN+rVV10 doesn't show it to stay at 150 or 250 or 350 °C.", "cell": "1.82 nm², with 229 atoms in the slab and its layer, 2×2 k-points and a cutoff of 540 eV", "not_searched": ["The clean face's reaction Ru(EtCp)₂ → Ru(EtCp)* + EtCp* wasn't searched here.", "The clean face's reaction Ru(EtCp)₂ → C₁₄H₁₇Ru* + H*, by C–H scission, with the H going to the face's O wasn't searched here."], "whole_molecule": {"held_by": "no bond or hydrogen bond, going by distances", "shortest_distances_Å": {"its C to an inhibitor's H": 2.5}, "height_of_its_Ru_above_the_undisturbed_layer's_highest_heavy_atom_Å": 2.2, "bader_charge_of_the_bound_molecule_e": 0.02, "binding_energy_eV": {"r²SCAN+rVV10": -0.65, "rev-vdW-DF2": -0.57, "optB88-vdW": -0.85, "spread": "0.28 eV (43%)"}, "vibrations": "estimated", "desorption": {"log10_rate_constant_per_second": {"r²SCAN+rVV10": [11.9, "at once", "at once"], "rev-vdW-DF2": [12.8, "at once", "at once"], "optB88-vdW": [9.5, 11.2, 12.3], "spread": [3.3, null, null]}}}, "fastest_reaction_by_r²SCAN+rVV10_at_250_C": {"equation": "Ru(EtCp)₂ → C₁₄H₁₇Ru* + H*, by C–H scission, on the face's metal atoms", "doubts": ["Some of these results are doubtful; see the notes after them."], "sort": "scission of one of its C–H bonds on the face's metal atoms", "lengths_at_its_top_Å": {"C–H, parting": 1.78}, "barrier_eV": {"r²SCAN+rVV10": 2.22, "rev-vdW-DF2": 2.28, "optB88-vdW": 2.27, "spread": "0.06 eV (3%)"}, "reaction_energy_eV": {"r²SCAN+rVV10": 1.56, "rev-vdW-DF2": 1.7, "optB88-vdW": 1.38, "spread": "0.32 eV (21%)"}, "vibrations": "estimated", "log10_prefactor_per_second_at_250_C": 12.1, "notes_on_the_results": {"doubts": ["By r²SCAN+rVV10 at 250 °C its H could return within a second, so its rate holds only if that H is carried off.", "Its saddle wasn't followed down to the reactants and the products.", "The search met a form of the layer that lies 0.42 eV below the one that it was given, and its energies count from that."]}}, "log10_rate_of_the_fastest_reaction_per_site_per_second": {"r²SCAN+rVV10": [-20.5, -16.9, -14.8], "rev-vdW-DF2": [-22.1, -18.2, -15.9], "optB88-vdW": [-18.7, -15.6, -13.4], "spread": [3.4, 2.6, 2.5]}, "notes_on_the_results": {"doubts": ["The search met a form of the layer that lies 0.42 eV below the one that it was given, and its energies count from that.", "The precursor binds less strongly here than on the full layer. That layer's pose was tried here too, less the missing molecule, and did worse than there."]}}}, "comparison": {"about": "These are calculated steps on ideal slabs, and no forecast of whether or where a film grows, even where the methods agree. A rule that we built on such steps called 22 of 50 published cases of selective deposition rightly (44%), where always saying “no selectivity” gets 25. What follows comes from the same states as the rates above. The precursor's uptake is how often an empty site gains it for at least a second. Where the bound molecule stays that long, every collision is assumed to count, less any that a calculated saddle before that state turns back. Otherwise it's the collisions times the chance of its likeliest reaction that leaves its central atom there. It has a range where a product can fall back or carry that atom off, or where the whole molecule, if it ignored its neighbours, would fill most sites but leaves within a second, as the further step that uses that state up takes a second or no time. Where r²SCAN+rVV10 has a by-product leave within that second, its calculated exit is the further step, and gives no range. By our own criterion the inhibitor stays where a lone molecule takes the layer's form within 100 s at 100 Pa, and then can't return to the gas within a second. A form that loses an H to a metal, or an acidic one to a bare metallic nitride's N or a metal's adsorbed O (whose hop to the metal is assumed), stays instead unless it's over 0.2 eV uphill in free energy, with that H adsorbed or gone as H₂ at 0.1 Pa, and always where we lack the H's energy. The layer is then taken to be complete, unless heat removes one of its molecules, or takes one over the top of a scission on a metal (other than a β hydrogen's), within a second, which may only thin it, and the precursor then has no rate. Nor has it where a form that wouldn't last crosses such a top, or loses one of two fragments other than H, sooner than it returns to the gas. Otherwise, where no form stays the surface is taken to be clean, though a few molecules may still break there, and where only another form does, whose layer wasn't calculated, the precursor has no rate. A layer is full by our own cut-off on what a further molecule gains, and a missing molecule's site is as it was before the inhibitor came. Further bonds, cross-links and reactions of a molecule's leftover ligands are left out, and only a few sorts of loss were searched. A form that has given off a by-product is assumed not to return, though on a hydroxylated oxide it might, by taking a neighbouring OH's proton.", "the_inhibitor's_fate": {"O-covered Mo": {"r²SCAN+rVV10": ["thins or decomposes", "thins or decomposes", "thins or decomposes"], "rev-vdW-DF2": ["thins or decomposes", "thins or decomposes", "thins or decomposes"], "optB88-vdW": ["thins or decomposes", "thins or decomposes", "thins or decomposes"]}, "SiOCH": {"r²SCAN+rVV10": ["reacts too slowly to stay", "reacts too slowly to stay", "reacts too slowly to stay"], "rev-vdW-DF2": ["reacts too slowly to stay", "reacts too slowly to stay", "reacts too slowly to stay"], "optB88-vdW": ["reacts too slowly to stay", "reacts too slowly to stay", "reacts too slowly to stay"], "HSE06-D3(BJ)": ["reacts too slowly to stay", "reacts too slowly to stay", "reacts too slowly to stay"], "ωB97M-V": ["reacts too slowly to stay", "reacts too slowly to stay", "reacts too slowly to stay"]}}, "log10_of_the_precursor's_uptake_on_O-covered Mo_over_that_on_SiOCH": {"without the inhibitor": {"r²SCAN+rVV10": ["18.8 to 22.7", 18.2, 14.6], "rev-vdW-DF2": ["17.5 to 21.9", "15.6 to 17.0", "12.4 to 13.7"], "optB88-vdW": ["14.2 to 17.9", 14.0, "11.0 to 12.1"], "spread": [4.8, 4.2, 3.6]}}, "at_250_C": {"the inhibitor": "By r²SCAN+rVV10, on O-covered Mo the inhibitor thins or decomposes, and on SiOCH it reacts too slowly to stay. On O-covered Mo heat breaks up a better-held molecule of the layer in very roughly 10^-4 s (C₄H₉S* → C₄H₉* + S*, +0.3 eV), though its fragments may rejoin. What that leaves can differ from the calculated gap.", "without the inhibitor": "By r²SCAN+rVV10, on O-covered Mo the precursor is taken up by reacting (Ru(EtCp)₂ → C₁₄H₁₇Ru* + H*, by C–H scission, on the face's metal atoms), at about 10^4 s⁻¹. On O-covered Mo that holds only if the H that it loses doesn't return. On SiOCH the precursor is taken up by reacting (O–H* + Ru(EtCp)₂ → O–Ru(EtCp)* + EtCpH), at under 10^-10 s⁻¹. On SiOCH part of that reaction's way has no calculated top, so the rate may be too high. Its calculated uptake is at least tenfold faster on O-covered Mo by all 3 methods."}}, "run_times": {"about": "Measured hours of all the calculations that this pair draws on, most of which other records share. A card is a GPU.", "programs": ["dft", "dft", "PET-MAD-S 1.6.0", "dft-python", "simple-dftd3 1.7"], "r²SCAN+rVV10": {"core_hours": 2496.21, "card_hours": 0.04}, "rev-vdW-DF2": {"core_hours": 237.07}, "optB88-vdW": {"core_hours": 250.45}, "HSE06-D3(BJ)": {"core_hours": 0.17, "card_hours": 0.06}, "ωB97M-V": {"core_hours": 0.43, "card_hours": 0.14}, "searches, and other runs": {"core_hours": 774.97, "card_hours": 0.23}}}